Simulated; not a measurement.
{"formula": "KMgCrF6", "space_group": "P-31c", "property": "orbital make-up of the electronic states", "method": {"name": "r²SCAN+U (U = 1 eV on Cr), with Löwdin's projections of the states", "program": "our DFT code", "known_error": "In our tests on eleven compounds of Cr to Ni, VASP's U, which acts on other orbitals than our DFT code's, gave the d states 1 to 9 points more of the valence edge, in one made the lowest empty state another band's, and moved the d states' centre up by up to 0.4 eV and the anion's p down by up to 0.6 in the five where those were compared, while another choice of orbitals often changes a share by 10 to 60% of itself."}, "notes": ["Our DFT code projects the states on free atoms' orbitals, made orthogonal by Löwdin's method, and our own script averages over energy, so counts and shares are approximate.", "A shell's centre is the mean energy of the middle 80% of its filled states, over all its element's atoms, and its marks are the means around their 10% and 90% points. Its count includes its share of the bonds, so a formally empty shell has one too.", "What a shell has below the lowest energy that is counted, as in the 2s bands of N, O and F, is left out, so its count can be short.", "Energies are from the valence-band top, and states are counted down to −12 eV, or −17 for K 3p. A shell may have gaps between its marks, so its centre is a mean and needn't be a level. Weight in a distant band can pull a mark far out, and the centre too.", "The U lowers the filled states of the shell that it acts on and raises the empty ones, so these figures depend on its size.", "The shares of the highest filled and the lowest empty state are means over any states that are degenerate with them. Those within 0.3 eV can differ, since a flatter band nearby can outweigh that state.", "The rest of the states lies in shells that aren't named, such as most elements' outer s, or in no orbital, as between the atoms. Most metals' empty p shells aren't projected on, so their neighbours' counts and shares take in part of that weight.", "The remaining notes are on the crystal's structure and ground state.", "In our tests on five chlorides and bromides, the gap in r²SCAN with a U was up to 1.5 eV too narrow. We have tested no fluoride, whose gap may be several eV too narrow.", "r²SCAN+U can choose the wrong magnetic order, or give one to a crystal that really has none."], "caution": "The crystal's structure or ground state is in some doubt; see the notes after the results.", "structure": {"cell": {"a": 5.21, "c": 11.436}, "sites": [["K", "2b", 0, 0, 0], ["Mg", "2c", "1/3", "2/3", 0.25], ["Cr", "2d", "2/3", "1/3", 0.25], ["F", "12i", 0.0106, 0.3778, 0.6575]], "relaxed_in": "r²SCAN+U (U = 1 eV on Cr)", "starting_structure": "a calculated one from the Alexandria database"}, "values": {"filled_shells": {"K 3p": {"electrons_per_atom": 6.0, "centre_eV": -10.77, "lower_mark_eV": -10.8, "upper_mark_eV": -10.7}, "Cr 3d": {"electrons_per_atom": 3.9, "centre_eV": -1.95, "lower_mark_eV": -4.9, "upper_mark_eV": 0.0}, "F 2p": {"electrons_per_atom": 5.7, "centre_eV": -3.51, "lower_mark_eV": -4.8, "upper_mark_eV": -2.5}}, "shares_within_0.3_eV_of_the_valence_band_top_percent": {"Cr 3d": 70, "F 2p": 26, "the rest": 4}, "shares_within_0.3_eV_of_the_conduction_band_bottom_percent": {"Cr 3d": 74, "F 2p": 20, "the rest": 6}, "shares_of_the_highest_filled_state_percent": {"Cr 3d": 68, "F 2p": 29, "the rest": 3}, "shares_of_the_lowest_empty_state_percent": {"Cr 3d": 75, "F 2p": 19, "the rest": 7}, "other_spins_edge_below_the_valence_band_top_eV": 2.4, "other_spins_edge_above_the_conduction_band_bottom_eV": 0.86, "top_and_bottom_have_opposite_spins": false}, "ground_state": {"method": "r²SCAN+U", "program": "our DFT code", "energy_above_hull_meV_per_atom": 8, "magnetic_order": "ferromagnetic", "kind_of_order_is_decided_in_this_method": false}, "notes_on_the_results": {"notes": ["The highest energy at which K 3p holds most of the states is −10.71 eV, and the next band begins 5.35 eV above that.", "The remaining notes are on the crystal's structure and ground state.", "The magnetic order is undecided, since the lowest states are too close to rank with confidence."]}, "run_times": {"this_property": ["Our DFT code, r²SCAN+U single point with density of states (18 atoms, 108 k-points, 720-point k-mesh for the density of states, spin-polarised): 25 s on 16 vCPUs (AMD EPYC)."]}}